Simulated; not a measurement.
{"formula": "CaNi2Si", "space_group": "P6_3/mmc", "property": "shifts of the vibrations at Γ with pressure", "method": {"name": "harmonic modes at Γ, from force constants by perturbation theory in r²SCAN, in cells with 2% less and more volume, with the shape and atoms relaxed", "program": "The DFT code, with our own scripts for the modes and their slopes", "known_error": "In our only test on a metal, Sb, the slope was nearly twice the measured one, while in 14 insulators without moments, half of 62 measured slopes, all under 10 cm⁻¹ per GPa, were met within 0.4."}, "notes": ["A Grüneisen parameter is −d ln ν/d ln V, and a slope is that times the frequency over the bulk modulus, both at zero pressure and 0 K.", "In our tests, two codes' Grüneisen parameters differed by up to 0.15 for lines above 170 cm⁻¹, and mostly by up to 0.4 for those from 90 to 150, and none under 90 was compared. For a line near 90 cm⁻¹ that pressure softens fast, they were −5.9 and −4.4.", "In our tests on 20 non-magnetic metals in r²SCAN, 1.5 times the k-points along each axis changed the highest line's Grüneisen parameter by 3% or less in 18, and by 10 and 14% in the other two.", "The k-points can move a metal's low modes far: in our tests a denser mesh raised one by half in one metal, and made a large imaginary one real in another."], "caution": "Some of these results are doubtful; see the notes after them.", "structure": {"cell": {"a": 3.958, "c": 9.859}, "sites": [["Ca", "2c", "1/3", "2/3", 0.25], ["Ni", "4f", "1/3", "2/3", 0.5385], ["Si", "2a", 0, 0, 0]], "relaxed_in": "r²SCAN", "starting_structure": "a measured one from the Crystallography Open Database"}, "values": {"highest_mode_slope_cm-1_per_GPa": 5.2, "highest_mode_gruneisen_parameter": 1.12, "least_gruneisen_parameter_of_modes_from_50_cm-1": 0.52, "modes": [{"frequency_cm-1": 57, "symmetry": "E2u", "allowed_in": "neither Raman nor infrared", "gruneisen_parameter": 2.7, "slope_cm-1_per_GPa": 1.8, "kinetic_energy_and_motion": "Ni 82%, Si 18%"}, {"frequency_cm-1": 99, "symmetry": "E2g", "allowed_in": "Raman", "gruneisen_parameter": 2.6, "slope_cm-1_per_GPa": 3.0, "kinetic_energy_and_motion": "Ca 99%"}, {"frequency_cm-1": 117, "symmetry": "E1u", "allowed_in": "infrared", "gruneisen_parameter": 2.6, "slope_cm-1_per_GPa": 3.7, "kinetic_energy_and_motion": "Ca 78%, Ni 19%"}, {"frequency_cm-1": 128, "symmetry": "B2u", "allowed_in": "neither Raman nor infrared", "gruneisen_parameter": 1.3, "slope_cm-1_per_GPa": 2.0, "kinetic_energy_and_motion": "Ni 86%"}, {"frequency_cm-1": 169, "symmetry": "B1g", "allowed_in": "neither Raman nor infrared", "gruneisen_parameter": 1.8, "slope_cm-1_per_GPa": 3.6, "kinetic_energy_and_motion": "Ni 73%, Ca 27%"}, {"frequency_cm-1": 178, "symmetry": "A1g", "allowed_in": "Raman", "gruneisen_parameter": 0.52, "slope_cm-1_per_GPa": 1.1, "kinetic_energy_and_motion": "Ni 100%"}, {"frequency_cm-1": 209, "symmetry": "B1g", "allowed_in": "neither Raman nor infrared", "gruneisen_parameter": 1.76, "slope_cm-1_per_GPa": 4.4, "kinetic_energy_and_motion": "Ca 73%, Ni 27%"}, {"frequency_cm-1": 210, "symmetry": "B2u", "allowed_in": "neither Raman nor infrared", "gruneisen_parameter": 0.63, "slope_cm-1_per_GPa": 1.6, "kinetic_energy_and_motion": "Si 86%"}, {"frequency_cm-1": 217, "symmetry": "A2u", "allowed_in": "infrared", "gruneisen_parameter": 0.69, "slope_cm-1_per_GPa": 1.8, "kinetic_energy_and_motion": "Si 83%, Ni 17%"}, {"frequency_cm-1": 217, "symmetry": "A2u", "allowed_in": "infrared", "gruneisen_parameter": 2.47, "slope_cm-1_per_GPa": 6.5, "kinetic_energy_and_motion": "Ca 78%, Ni 20%"}, {"frequency_cm-1": 270, "symmetry": "E2g", "allowed_in": "Raman", "gruneisen_parameter": 0.87, "slope_cm-1_per_GPa": 2.8, "kinetic_energy_and_motion": "Ni 99%"}, {"frequency_cm-1": 271, "symmetry": "E1g", "allowed_in": "Raman", "gruneisen_parameter": 0.84, "slope_cm-1_per_GPa": 2.7, "kinetic_energy_and_motion": "Ni 100%"}, {"frequency_cm-1": 388, "symmetry": "E2u", "allowed_in": "neither Raman nor infrared", "gruneisen_parameter": 1.12, "slope_cm-1_per_GPa": 5.2, "kinetic_energy_and_motion": "Si 82%, Ni 18%; stretches Ni–Si"}, {"frequency_cm-1": 390, "symmetry": "E1u", "allowed_in": "infrared", "gruneisen_parameter": 1.12, "slope_cm-1_per_GPa": 5.2, "kinetic_energy_and_motion": "Si 82%, Ni 18%; stretches Ni–Si"}], "bulk_modulus_GPa": 83, "percent_change_of_axes_for_1_percent_of_volume": {"a": 0.22, "c": 0.56}}, "ground_state": {"method": "r²SCAN", "program": "dft", "energy_above_hull_meV_per_atom": 0, "magnetic_order": "none"}, "notes_on_the_results": {"notes": ["If it's really a metal, free electrons largely hide the infrared lines.", "A separate calculation of its harmonic spectrum, by frozen waves, found no imaginary mode at its own wavevectors."]}, "run_times": {"this_property": ["r²SCAN relaxation in a fixed cell, 5 runs (8 atoms, 845 k-points): from 6 s (1 step) to 10 s (3 steps) on 16 vCPUs (AMD EPYC), summing to 43 s.", "r²SCAN DFPT Γ-point phonons with their ground state, 3 runs (8 atoms, 845 k-points): 4.8 to 5.5 min each on 16 vCPUs (AMD EPYC), summing to 16 min.", "Together these used 4.4 vCPU-hours."]}}